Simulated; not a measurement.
{"formula": "MnSb3(PO4)6", "space_group": "P1", "property": "dielectric response", "method": {"name": "r²SCAN+U (U = 1.7 eV on Mn) finite displacements for the vibrations and the Born charges, by forces and Berry phases, and HSE06 perturbation theory for the electronic permittivity, at 0 K, in its magnetic order", "program": "dft", "known_error": "In our tests of this method on magnetic insulators in which HSE06 gave a value, most of them with a U, the electronic permittivity was typically 5% from the measured one (12 crystals, whose mean errors reached 10%), and the static one typically 7% (15, many measured at room temperature, whose mean errors reached 21%)."}, "notes": ["Perturbation theory here doesn't take r²SCAN with spin, so the electronic permittivity is HSE06's, on the same structure.", "The indices and the reflectance, at normal incidence, hold well below the gap and above the vibrations, and the polarisability is by Clausius and Mossotti's relation. A single permittivity is a mean over directions, and the single index and the reflectance follow from the mean electronic permittivity. The principal indices are listed lowest first, and the birefringence is their spread.", "Tensors have x along a and y in the plane of a and b, and a Born tensor is that of the atom at its site's listed position, with a row for each direction of the field. An element's sites are numbered in the structure's order.", "The listed frequencies are harmonic, at Γ and transverse, with each degenerate set given once. Stability away from Γ wasn't calculated.", "The static permittivity is for a cell that keeps its shape, so it leaves out any part from a piezoelectric strain.", "The values leave out spin–orbit coupling.", "The remaining notes are on the crystal's structure and ground state.", "In our tests on oxides, the gap in r²SCAN with a U missed measured ones by 0.5 eV on average, and was about as often too wide as too narrow.", "r²SCAN+U can choose the wrong magnetic order, or give one to a crystal that really has none.", "With a U, an order of the d orbitals can distort a crystal far more than it really does."], "caution": "Some of these results are doubtful; see the notes after them.", "values": {"static_permittivity": 6.48, "electronic_permittivity": 2.79, "ionic_permittivity": 3.69, "refractive_index": 1.67, "principal_refractive_indices": [1.648, 1.676, 1.685], "birefringence": 0.037, "reflectance_below_the_gap": 0.063, "electronic_polarisability_Å3_per_formula_unit": 39.5, "static_permittivity_tensor": [[6.45, 0.03, -0.07], [0.03, 6.5, 0.07], [-0.07, 0.07, 6.49]], "electronic_permittivity_tensor": [[2.83, 0.02, -0.01], [0.02, 2.77, 0.04], [-0.01, 0.04, 2.75]], "born_charges_e": [{"site": "Mn", "mean": 3.59, "tensor": [[3.75, -0.16, -0.03], [0.47, 3.51, 0.23], [-0.17, 0.21, 3.53]]}, {"site": "Sb1", "mean": 5.17, "tensor": [[5.06, -0.28, -0.03], [0.32, 5.17, 0.04], [-0.02, -0.04, 5.28]]}, {"site": "Sb2", "mean": 5.25, "tensor": [[5.33, -0.58, 0.06], [0.48, 5.09, 0.22], [0.09, 0.16, 5.33]]}, {"site": "Sb3", "mean": 5.06, "tensor": [[5.15, -0.53, 0.04], [0.52, 5.12, -0.13], [-0.02, -0.02, 4.92]]}, {"site": "P1", "mean": 4.08, "tensor": [[3.77, 0.8, 0.28], [-0.49, 4.37, -0.23], [0.77, 0.11, 4.1]]}, {"site": "P2", "mean": 4.05, "tensor": [[4.2, 0.54, -0.41], [-0.88, 4.03, 0.08], [-0.61, -0.96, 3.91]]}, {"site": "P3", "mean": 3.84, "tensor": [[3.8, 0.42, -0.52], [-0.68, 4.0, 0.33], [-0.56, -0.76, 3.71]]}, {"site": "P4", "mean": 3.77, "tensor": [[3.67, 0.89, 0.04], [-0.29, 3.77, -0.36], [0.86, 0.27, 3.86]]}, {"site": "P5", "mean": 4.05, "tensor": [[4.34, 0.75, 0.15], [-0.53, 3.76, 0.34], [-0.47, 0.64, 4.05]]}, {"site": "P6", "mean": 4.04, "tensor": [[4.26, 0.94, 0.2], [-0.57, 3.94, 0.27], [-0.4, 1.06, 3.9]]}, {"site": "O1", "mean": -1.82, "tensor": [[-1.98, 0.95, 0.38], [1.09, -2.12, -0.56], [0.63, -0.82, -1.35]]}, {"site": "O2", "mean": -1.7, "tensor": [[-1.08, -0.49, -0.56], [-0.21, -2.0, -0.96], [-0.31, -0.95, -2.01]]}, {"site": "O3", "mean": -1.83, "tensor": [[-1.28, -0.45, 0.53], [-0.43, -1.72, 0.97], [0.45, 0.82, -2.49]]}, {"site": "O4", "mean": -1.81, "tensor": [[-3.1, -0.05, 0.82], [0.38, -1.02, -0.1], [1.2, 0.13, -1.32]]}, {"site": "O5", "mean": -1.53, "tensor": [[-1.38, 0.27, -0.34], [0.42, -1.51, 0.54], [-0.43, 0.57, -1.69]]}, {"site": "O6", "mean": -1.83, "tensor": [[-1.21, -0.68, 0.32], [-0.48, -2.94, 0.6], [0.37, 0.94, -1.34]]}, {"site": "O7", "mean": -1.87, "tensor": [[-2.98, -0.58, -0.72], [-0.52, -1.21, -0.14], [-1.04, -0.21, -1.43]]}, {"site": "O8", "mean": -1.89, "tensor": [[-1.35, 0.4, 0.69], [0.46, -1.82, -1.07], [0.6, -0.74, -2.51]]}, {"site": "O9", "mean": -1.8, "tensor": [[-1.2, 0.35, 0.56], [0.38, -1.8, -1.08], [0.42, -0.74, -2.39]]}, {"site": "O10", "mean": -1.78, "tensor": [[-2.91, -0.55, -0.59], [-0.53, -1.13, -0.09], [-0.85, -0.15, -1.28]]}, {"site": "O11", "mean": -1.81, "tensor": [[-1.15, -0.53, 0.28], [-0.39, -2.94, 0.56], [0.29, 0.87, -1.33]]}, {"site": "O12", "mean": -1.77, "tensor": [[-1.69, 0.43, -0.6], [0.62, -1.63, 0.79], [-0.63, 0.69, -1.99]]}, {"site": "O13", "mean": -1.81, "tensor": [[-1.3, -0.48, 0.56], [-0.34, -1.71, 0.97], [0.25, 0.8, -2.42]]}, {"site": "O14", "mean": -1.83, "tensor": [[-3.07, -0.11, 0.73], [0.14, -1.07, -0.03], [1.11, 0.09, -1.35]]}, {"site": "O15", "mean": -1.73, "tensor": [[-1.15, -0.31, -0.38], [-0.1, -1.98, -0.82], [-0.25, -0.96, -2.07]]}, {"site": "O16", "mean": -1.87, "tensor": [[-2.13, 1.01, 0.44], [1.09, -2.08, -0.57], [0.68, -0.79, -1.41]]}, {"site": "O17", "mean": -1.91, "tensor": [[-2.19, -0.07, -1.28], [0.04, -1.07, -0.06], [-1.0, -0.19, -2.45]]}, {"site": "O18", "mean": -1.57, "tensor": [[-1.33, 0.41, -0.22], [0.6, -2.11, 0.54], [-0.38, 0.57, -1.26]]}, {"site": "O19", "mean": -1.84, "tensor": [[-1.72, -1.11, -0.4], [-0.78, -2.48, -0.58], [-0.45, -0.9, -1.33]]}, {"site": "O20", "mean": -1.67, "tensor": [[-1.97, -0.31, 1.04], [0, -1.02, 0.02], [1.0, 0.26, -2.02]]}, {"site": "O21", "mean": -1.79, "tensor": [[-1.68, -1.23, -0.54], [-0.73, -2.38, -0.57], [-0.54, -1.03, -1.31]]}, {"site": "O22", "mean": -1.75, "tensor": [[-2.05, -0.41, 0.96], [-0.18, -1.2, 0.15], [0.86, 0.2, -2.0]]}, {"site": "O23", "mean": -1.87, "tensor": [[-1.49, 0.69, -0.33], [1.02, -2.78, 0.67], [-0.55, 0.84, -1.33]]}, {"site": "O24", "mean": -1.82, "tensor": [[-1.96, 0.05, -1.13], [0.09, -1.03, 0.01], [-0.9, 0.02, -2.48]]}], "infrared_active_frequencies_cm-1": [69, 81, 101, 108, 119, 123, 130, 138, 146, 152, 157, 162, 164, 172, 181, 183, 186, 195, 199, 203, 212, 219, 225, 237, 245, 246, 247, 256, 261, 266, 276, 286, 296, 304, 307, 320, 323, 333, 338, 352, 358, 362, 370, 378, 383, 399, 402, 411, 418, 429, 433, 434, 442, 449, 449, 459, 464, 530, 541, 551, 554, 557, 559, 576, 582, 585, 589, 603, 605, 613, 629, 631, 649, 653, 664, 941, 944, 978, 981, 992, 1000, 1001, 1009, 1017, 1036, 1045, 1049, 1052, 1060, 1061, 1068, 1076, 1112, 1122, 1166, 1180, 1184, 1222, 1279], "permittivity_that_each_adds": [0.01, 0.0, 0.02, 0.02, 0.0, 0.02, 0.02, 0.0, 0.01, 0.01, 0.05, 0.03, 0.05, 0.04, 0.0, 0.01, 0.06, 0.01, 0.0, 0.19, 0.1, 0.08, 0.08, 0.18, 0.15, 0.02, 0.23, 0.02, 0.05, 0.01, 0.1, 0.03, 0.03, 0.04, 0.0, 0.03, 0.01, 0.01, 0.03, 0.11, 0.24, 0.16, 0.14, 0.01, 0.06, 0.08, 0.05, 0.01, 0.0, 0.0, 0.01, 0.01, 0.02, 0.01, 0.01, 0.0, 0.03, 0.01, 0.01, 0.0, 0.0, 0.0, 0.01, 0.01, 0.02, 0.02, 0.0, 0.01, 0.0, 0.04, 0.0, 0.0, 0.01, 0.01, 0.0, 0.01, 0.0, 0.02, 0.04, 0.12, 0.06, 0.05, 0.1, 0.11, 0.01, 0.01, 0.02, 0.0, 0.02, 0.01, 0.02, 0.01, 0.07, 0.07, 0.0, 0.01, 0.01, 0.04, 0.0], "other_optical_frequencies_cm-1": [], "highest_polar_longitudinal_frequency_cm-1": 1282}, "structure": {"cell": {"a": 8.253, "b": 8.299, "c": 8.8, "alpha": 62.09, "beta": 89.97, "gamma": 60.62}, "sites": [["Mn", "1a", 0, 0, 0], ["Sb", "1a", 0.2098, 0.5802, 0.6294], ["Sb", "1a", 0.4932, 0.0098, 0.4859], ["Sb", "1a", 0.7017, 0.5938, 0.1119], ["P", "1a", 0.0991, 0.0843, 0.2974], ["P", "1a", 0.3153, 0.0802, 0.8133], ["P", "1a", 0.386, 0.5055, 0.3069], ["P", "1a", 0.5989, 0.514, 0.8068], ["P", "1a", 0.8166, 0.8005, 0.3028], ["P", "1a", 0.8922, 0.7933, 0.813], ["O", "1a", 0.0935, 0.672, 0.7904], ["O", "1a", 0.1304, 0.0386, 0.1496], ["O", "1a", 0.1377, 0.885, 0.4779], ["O", "1a", 0.1758, 0.0106, 0.8551], ["O", "1a", 0.195, 0.6576, 0.1671], ["O", "1a", 0.2357, 0.3023, 0.7931], ["O", "1a", 0.2398, 0.147, 0.3253], ["O", "1a", 0.3453, 0.111, 0.6306], ["O", "1a", 0.3734, 0.479, 0.4925], ["O", "1a", 0.4565, 0.448, 0.7944], ["O", "1a", 0.4884, 0.2739, 0.3373], ["O", "1a", 0.5164, 0.917, 0.9602], ["O", "1a", 0.5233, 0.7293, 0.6225], ["O", "1a", 0.5355, 0.5711, 0.2669], ["O", "1a", 0.559, 0.5715, 0.954], ["O", "1a", 0.6146, 0.9125, 0.329], ["O", "1a", 0.7393, 0.904, 0.637], ["O", "1a", 0.8039, 0.3441, 0.8451], ["O", "1a", 0.835, 0.6287, 0.2656], ["O", "1a", 0.836, 0.9745, 0.1563], ["O", "1a", 0.8671, 0.9613, 0.8509], ["O", "1a", 0.8787, 0.6087, 0.9656], ["O", "1a", 0.8901, 0.2734, 0.2588], ["O", "1a", 0.9721, 0.6595, 0.4864]], "relaxed_in": "r²SCAN+U (U = 1.7 eV on Mn)", "starting_structure": "a calculated one from the Alexandria database"}, "ground_state": {"method": "r²SCAN+U", "program": "dft", "energy_above_hull_meV_per_atom": 0, "magnetic_order": "ferromagnetic", "kind_of_order_is_decided_in_this_method": false}, "notes_on_the_results": {"notes": ["Of the 3.69 that the ions add to the mean permittivity, 0.24 comes from the vibration at 358 cm⁻¹ (kinetic energy 69% O and 18% Sb). The lowest vibration that adds 0.1 or more is at 203 cm⁻¹ (76% O and 13% Sb), and adds 0.19. The polar vibrations' mean frequency, weighted by what each adds and taken over inverse squares, is 292 cm⁻¹. That leaves out those under 146 cm⁻¹, which together add only 0.09.", "The lowest optical vibration's kinetic energy is 86% O, and the highest one's 61% O and 39% P.", "Where the gap without exact exchange is narrow or closed, as it is here, HSE06's electronic permittivity can be far off.", "For comparison, the crystal was relaxed again and calculated wholly in PBEsol, with a U of 3.9 eV on Mn. Its volume there is 0.8% larger. Its gap on the k-mesh is then 1.41 eV. That gives a mean electronic permittivity of 3.20 and a static one of 7.25, with the lowest vibration at 70 cm⁻¹. That relaxation, and any run in PBEsol with phonons or Berry phases, count in this record's times, but not in its values.", "The remaining notes are on the crystal's structure and ground state.", "The crystal's relaxation began in space group R3 with 34 atoms in the primitive cell, and didn't keep that symmetry.", "The magnetic order is undecided, since the lowest states are too close to rank with confidence. The spins lie 8.3 Å or more apart and hardly couple, so they would be paramagnetic at all but the lowest temperatures."]}, "run_times": {"this_property": ["r²SCAN+U finite-difference Γ-point phonons with their ground state (34 atoms, 60 k-points, spin-polarised): 1.9 h on 16 vCPUs (Intel Xeon).", "r²SCAN+U single point with Berry-phase polarisation, 205 runs (34 atoms, 5×5×5 k-mesh, spin-polarised): 61 s to 4.2 min each on 16 vCPUs, summing to 6.9 h.", "HSE06 single point (34 atoms, 3×3×3 k-mesh, spin-polarised): 22 min on 16 vCPUs (Intel Xeon).", "HSE06 DFPT permittivity and Born charges with their ground state (34 atoms, 3×3×3 k-mesh, further k-points of its own for the field's response, spin-polarised): 23 min on 32 vCPUs (Intel Xeon).", "PBEsol+U single point, 2 runs (34 atoms, 3×3×3 k-mesh, spin-polarised): 23 s each on 16 vCPUs (Intel Xeon).", "PBEsol+U search for the lowest filling of the orbitals (34 atoms, 8 k-points, spin-polarised, light settings): 32 s on 4 vCPUs (Intel Xeon).", "PBEsol+U relaxation, 2 runs (34 atoms, spin-polarised): 59 s (3×3×3 k-mesh, 9 steps) and 1.9 min (108 k-points, 2 steps) on 16 vCPUs.", "PBEsol+U single point with band energies, 3 runs (34 atoms, 108 k-points, spin-polarised): from 1.8 min (bands at 30 k-points) to 2.9 min (bands at 119 k-points) on 16 vCPUs (Intel Xeon), summing to 6.5 min.", "PBEsol+U DFPT Γ-point phonons, permittivity and Born charges with their ground state (34 atoms, 60 k-points, further k-points of its own for the field's response, spin-polarised): 26 min on 16 vCPUs (Intel Xeon).", "Together these used 168 vCPU-hours."]}}